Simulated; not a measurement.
{"formula": "Fe3Sb(PO4)6", "space_group": "R3", "property": "relaxed structure and formation energy", "method": {"name": "r²SCAN+U (U = 2.5 eV on Fe)", "program": "dft", "known_error": "On oxides and halides with a U in our tests, it missed measured formation enthalpies by 0.03 eV per atom and volumes by 1% on average. Its competing phases and elements may have used one too. Put on one zero, their energies agreed within 0.13 meV per atom in nine of ten, but about one magnetic run in fifty ended in another state."}, "notes": ["A learned potential took the relaxation's first steps, and DFT finished it. No distortion of lower symmetry was looked for, except any that an order of spins or orbitals brings, so the crystal may be unstable against one.", "The values with spin–orbit coupling rest on a further run, with no atom moved and the spins started along c. All the others leave it out.", "The hull is built from a list of measured and predicted phases of these elements, in the same method. Most of those were relaxed by a learned potential and then loosely by DFT, which in a few left the potential's cell as it was.", "The energies of the metals with a U, and of O₂, F₂ and Cl₂, each have a shift that is fitted to measured formation enthalpies.", "A label such as Fe1 counts that element's sites, in the structure's order.", "The formation energy is relative to Fe's fitted energy, rhombohedral Sb, black P (measured enthalpies usually start from red P or else from white P, which lies higher) and O₂'s fitted energy.", "r²SCAN+U can choose the wrong magnetic order, or give one to a crystal that really has none."], "caution": "Some of these results are doubtful; see the notes after them.", "structure": {"cell": {"a": 8.402, "c": 22.066}, "sites": [["Fe", "3a", 0, 0, 0], ["Fe", "3a", 0, 0, 0.218], ["Fe", "3a", 0, 0, 0.5082], ["Sb", "3a", 0, 0, 0.7199], ["P", "9b", 0.052, 0.3824, 0.2768], ["P", "9b", 0.0431, 0.6645, 0.7784], ["O", "9b", 0.0242, 0.2032, 0.9482], ["O", "9b", -0.0287, 0.8013, 0.7729], ["O", "9b", 0.006, 0.8114, 0.0535], ["O", "9b", 0.0778, 0.2158, 0.5599], ["O", "9b", 0.0926, 0.2291, 0.2646], ["O", "9b", 0.1407, 0.4714, 0.3382], ["O", "9b", 0.1939, 0.7446, 0.124], ["O", "9b", 0.1865, 0.735, 0.829]], "relaxed_in": "r²SCAN+U (U = 2.5 eV on Fe)", "before_relaxation": {"source": "a calculated one from the Alexandria database", "space_group": "R3", "cell": {"a": 8.684, "c": 22.3}, "sites": [["Fe", "3a", 0, 0, 0], ["Fe", "3a", 0, 0, 0.2136], ["Fe", "3a", 0, 0, 0.5012], ["Sb", "3a", 0, 0, 0.7152], ["P", "9b", 0.0486, 0.3789, 0.2751], ["P", "9b", 0.0489, 0.6707, 0.7744], ["O", "9b", 0.0009, 0.1894, 0.9486], ["O", "9b", 0.0022, 0.8228, 0.7706], ["O", "9b", 0.0046, 0.8118, 0.0505], ["O", "9b", 0.0402, 0.2024, 0.5549], ["O", "9b", 0.062, 0.2112, 0.2649], ["O", "9b", 0.1525, 0.4634, 0.3348], ["O", "9b", 0.1728, 0.7175, 0.1187], ["O", "9b", 0.1735, 0.7156, 0.8288]]}}, "values": {"formation_energy_eV_per_atom": -1.962, "energy_above_hull_meV_per_atom": 121, "band_gap_eV": 0.0, "states_at_fermi_level_per_eV_per_atom": 0.22, "unenhanced_sommerfeld_coefficient_mJ_per_K2_per_mol_of_atoms": 0.52, "density_g_per_cm3": 3.17, "volume_Å3_per_atom": 13.22, "magnetic_order": "ferrimagnetic", "kind_of_order_is_decided_in_this_method": true, "net_moment_μB_per_formula_unit": 9.0, "formation_energy_with_spin_orbit_eV_per_atom": -1.96, "band_gap_with_spin_orbit_eV": 0.0, "states_at_fermi_level_with_spin_orbit_per_eV_per_atom": 0.22, "dimensions_of_bonding": 3, "is_polar": true, "nearest_neighbours_Å": {"P–O": 1.51, "Sb–O": 1.95, "Fe–O": 1.96}, "neighbours": {"Fe1 and Fe2": "6 O at 1.97 to 2.02 Å [FeO₆ octahedron, angles 86 to 95°]", "Fe3": "6 O at 1.96 Å [FeO₆ octahedron]", "Sb": "6 O at 1.95 Å [SbO₆ octahedron, angles 85 to 95°]", "P1 and P2": "4 O at 1.51 to 1.55 Å", "O1, O3, O4, O5, O7 and O8": "1 P at 1.51 to 1.54 Å and 1 Fe at 1.96 to 2.02 Å (P–O–Fe 139 to 159°)", "O2 and O6": "1 P at 1.55 Å and 1 Sb at 1.95 Å (P–O–Sb 139 to 152°)"}, "lowest_mixture_of_other_formulas": [{"formula": "Fe4(P2O7)3", "space_group": "P2_1/c", "share_of_atoms": 0.608, "formation_energy_eV_per_atom": -2.243, "structure_is_from": "the Materials Project"}, {"formula": "FeSb3(PO4)6", "space_group": "R3", "share_of_atoms": 0.333, "formation_energy_eV_per_atom": -2.158, "structure_is_from": "Alexandria"}, {"formula": "O2", "share_of_atoms": 0.059}], "energy_above_that_mixture_meV_per_atom": 121}, "notes_on_the_results": {"notes": ["The states at the Fermi level are averaged over about 0.1 eV. Its bands overlap so little that this average may be what gives it most of them, so they and the Sommerfeld coefficient are only rough.", "Through its 6 O, each Fe shares corners with 6 P. Through its 6 O, Sb shares corners with 6 P. Through its 4 O, each P shares corners with 3 Fe and 1 Sb.", "No other structure of this formula was found to lie lower.", "The Fe ions lie on a symmetry axis and, by a rough count from the net moment, may have their d level partly filled. Uniform strains that split it led to no clearly lower state, but no run started from a Jahn–Teller distortion that alternates from ion to ion. So r²SCAN+U could have missed a gap that needs such a distortion, or an order of the orbitals or charges.", "Occupations of the d shells' natural orbitals, out of 1 for each spin, with U = 2.5 eV on Fe: Fe1, majority 0.99 × 5 and minority 0.20 × 2, 0.10 × 3; Fe2, majority 0.99 × 5 and minority 0.21 × 2, 0.11, 0.08 × 2; Fe3, majority 0.99 × 3, 0.93 × 2 and minority 0.25 × 2, 0.11, 0.10 × 2.", "The electrons with a U may settle in several states, and this is the lowest that a search found in this cell.", "It has no gap, as the valence and conduction bands overlap, by at least 0.14 eV.", "With spin–orbit coupling it has no gap, as the valence and conduction bands, of both spins together, overlap by at least 0.12 eV. Without it there is none, as they overlap by at least 0.14 eV. The two overlaps come from different k-points, so a change in them needn't all be the coupling's.", "The crystal comes out as a metal with its U, which suits insulators: a U favours moments, and an order of charges or orbitals that would open a gap can be missed."]}, "run_times": {"relaxation_and_ground_state": ["The learned potential PET-OMat, first guess at the structure, which DFT may not use (34 atoms): 10 s on 4 vCPUs (Intel Xeon).", "r²SCAN+U single point, 33 runs (spin-polarised): from 18 s (34 atoms, 25 k-points) to 1.7 min (68 atoms, 32 k-points, light settings) on 16 vCPUs (AMD EPYC), summing to 26 min.", "r²SCAN+U single point, 2 runs (34 atoms, 16 k-points, spin-polarised, light settings): 22 to 27 s each on 4 vCPUs (AMD EPYC).", "r²SCAN+U search for the lowest filling of the orbitals, 2 runs (34 atoms, 9 k-points, spin-polarised, light settings): 38 s to 2.0 min each on 4 vCPUs (AMD EPYC).", "r²SCAN+U relaxation, 8 runs (spin-polarised): from 1.8 min (34 atoms, 98 k-points, 8 steps) to 9.9 min (34 atoms, 108 k-points, 14 steps) on 16 vCPUs (AMD EPYC), summing to 37 min.", "r²SCAN+U single point (34 atoms, 4×4×4 k-mesh, light settings): 35 s on 16 vCPUs (AMD EPYC).", "r²SCAN+U single point with band energies, 3 runs (34 atoms, 6×6×6 k-mesh, spin-polarised): from 59 s (bands at 6 k-points) to 2.0 min (bands at 90 k-points) on 16 vCPUs (AMD EPYC), summing to 4.9 min.", "r²SCAN+U single point with density of states (34 atoms, 50 k-points, 400-point k-mesh for the density of states, spin-polarised): 68 s on 16 vCPUs (AMD EPYC).", "r²SCAN+U+SOC single point with density of states (34 atoms, 50 k-points, 400-point k-mesh for the density of states): 14 min on 32 vCPUs (AMD EPYC).", "r²SCAN+U+SOC single point with band energies (34 atoms, 50 k-points, bands at 13 k-points): 6.2 min on 16 vCPUs (AMD EPYC).", "Together these used 28 vCPU-hours."]}}